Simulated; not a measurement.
{"formula": "CaRh6SiAs3", "space_group": "P-6m2", "property": "orbital make-up of the electronic states", "method": {"name": "r²SCAN, with Löwdin's projections of the states", "program": "our DFT code", "known_error": "In our tests on 61 crystals, our DFT code and VASP agreed within 0.05 eV on a centre and 1 point on a share nine times in ten, but another choice of orbitals often changes a share by 10 to 60% of itself, and typically moves a centre by 0.1 eV, or by 0.3 for an early metal's d and 0.7 for a metal's p."}, "notes": ["Our DFT code projects the states on free atoms' orbitals, made orthogonal by Löwdin's method, and our own script averages over energy, so counts and shares are approximate.", "A shell's centre is the mean energy of the middle 80% of its filled states, over all its element's atoms, and its marks are the means around their 10% and 90% points. Its count includes its share of the bonds, so a formally empty shell has one too.", "Energies are from the Fermi level, and states are counted down to −12 eV, or −17 for Si 3p, As 4s and As 4p. A shell may have gaps between its marks, so its centre is a mean and needn't be a level. Weight in a distant band can pull a mark far out, and the centre too.", "Densities of states are of both spins, and are converged to about 5%, except beside narrow peaks and in dips. Those at the Fermi level are averaged over about 0.1 eV, so beside a steep edge they take in its tail.", "The rest of the states lies in shells that aren't named, such as most elements' outer s, or in no orbital, as between the atoms. Most metals' empty p shells aren't projected on, so their neighbours' counts and shares take in part of that weight.", "The empty d shell of Ca is projected on for the shares, and not for the counts.", "The d shell of Ca is wide enough to take in part of the neighbours' states, so its weight at the Fermi level can be too high."], "structure": {"cell": {"a": 7.172, "c": 3.746}, "sites": [["Ca", "1a", 0, 0, 0], ["Rh", "3j", 0.5329, 0.4671, 0], ["Rh", "3k", 0.2034, 0.7966, 0.5], ["Si", "1c", "1/3", "2/3", 0], ["As", "3k", 0.8114, 0.1886, 0.5]], "relaxed_in": "r²SCAN", "starting_structure": "a calculated one from the Open Quantum Materials Database"}, "values": {"filled_shells": {"Rh 4d": {"electrons_per_atom": 8.3, "centre_eV": -2.98, "lower_mark_eV": -5.5, "upper_mark_eV": -1.1}, "Si 3p": {"electrons_per_atom": 2.7, "centre_eV": -4.81, "lower_mark_eV": -6.6, "upper_mark_eV": -2.0}, "As 4s": {"electrons_per_atom": 1.6, "centre_eV": -12.28, "lower_mark_eV": -13.4, "upper_mark_eV": -7.3}, "As 4p": {"electrons_per_atom": 3.5, "centre_eV": -4.75, "lower_mark_eV": -6.7, "upper_mark_eV": -1.6}}, "states_at_the_fermi_level_per_eV_per_atom": 0.43, "mean_states_per_eV_per_atom_in_ranges_from_the_fermi_level": {"−1.5 to 0 eV": 0.59, "−0.3 to 0 eV": 0.42, "0 to 0.3 eV": 0.45, "0 to 1.5 eV": 0.42}, "shares_at_the_fermi_level_percent": {"Rh 4d": 70, "As 4p": 17, "Ca 3d": 3, "Si 3p": 3, "As 4s": 2, "the rest": 5}, "states_at_the_fermi_level_per_eV_per_atom_of_its_element": {"Ca 3d": 0.16, "Rh 4d": 0.56, "Si 3p": 0.13, "As 4s": 0.034, "As 4p": 0.26}}, "ground_state": {"method": "r²SCAN", "program": "our DFT code", "energy_above_hull_meV_per_atom": 0, "magnetic_order": "none"}, "notes_on_the_results": {"notes": ["Within 1.5 eV of the Fermi level the density of states, per eV and atom and averaged over about 0.1 eV, is highest (1.35) at the lower end of that range. Within 1.5 eV of the Fermi level it is lowest (0.15) at +1.10 eV."]}, "run_times": {"this_property": ["Our DFT code, r²SCAN single point with density of states, 2 runs (11 atoms, 360 k-points, 2,178-point k-mesh for the density of states): 30 to 35 s each on 16 vCPUs (AMD EPYC).", "Of these, the runs added for the analysis of the shells (methods run: r²SCAN) used 8.0 vCPU-minutes.", "Of these, the runs added for the analysis of the Fermi level (methods run: r²SCAN) used 9.3 vCPU-minutes.", "A calculation may also rest on runs that weren't added for it."]}}